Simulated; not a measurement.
{"formula": "AgBSe2", "space_group": "I-42d", "property": "pair of antisites", "of": {"defect": "Ag and B on each other's sites", "ends_as": "another defect, in which an exchanged atom lies far from the site that it was given", "charge": 0}, "method": {"name": "r²SCAN supercell, relaxed in a fixed cell", "program": "dft", "known_error": "It wasn't checked against measurement; in our tests larger cells changed it by up to 0.52 eV, and may change it by more where the two atoms aren't neighbours or leave their sites."}, "notes": ["Two nearby atoms of unlike elements, from among Ag and B, were exchanged in a supercell of 64 atoms that repeats every 11.6 Å, and all atoms were relaxed in the fixed cell.", "Only the neutral defect was calculated, though in a crystal with a gap a charged one may cost less.", "The remaining notes are on the crystal's structure and ground state.", "r²SCAN puts Cu's and Ag's filled d levels too high, so such a compound's gap is typically 0.6 to 1.1 eV too narrow, and can close."], "caution": "Some of these results are doubtful; see the notes after them.", "structure": {"cell": {"a": 5.79, "c": 9.119}, "sites": [["Ag", "4a", 0, 0, 0], ["B", "4b", 0, 0, 0.5], ["Se", "8d", 0.3302, 0.25, 0.125]], "relaxed_in": "r²SCAN", "starting_structure": "a calculated one from the Alexandria database"}, "values": {"energy_to_exchange_two_nearby_atoms_eV": 2.56}, "ground_state": {"method": "r²SCAN", "program": "dft", "energy_above_hull_meV_per_atom": 54, "magnetic_order": "none"}, "notes_on_the_results": {"notes": ["The cheapest pair is Ag–B (4.09 Å), whose exchange takes 2.56 eV.", "The exchanged B ends 1.3 Å from the site that it was given, so the energy is that of what the swap turns into, and not of a plain pair of antisites. The distances that shorten by 0.4 Å or more, to under 3.6 Å, are 3 B–Se from 2.66 to 2.02 Å, 2 Ag–Ag from 3.68 to 2.93 Å, 1 Ag–Ag from 3.68 to 3.02 Å, 1 Ag–B from 3.68 to 2.42 Å, 2 Ag–Ag from 3.68 to 3.16 Å, 2 Ag–Ag from 3.68 to 3.24 Å and 13 more, which may include new bonds. In all, 2 B, 1 Ag and 1 Se move by 0.8 to 1.3 Å.", "The crystal's gap in r²SCAN is 2.14 eV, and the swap leaves 2.0 empty states in it, about 1.3 eV above the valence band, and 2.0 empty states in it, about 1.8 eV above the valence band. Its filled levels lie up to about 0.2 eV above the valence band.", "One Ag lies 6.9 Å away, about as far as the supercell reaches, yet its bond to one Se, which is 5.4 Å from the defect, goes from 2.66 to 2.82 Å. So the distortion may be that of the defect and its copies together, and a lone one's may differ. A learned potential (PET-OMat) gave DFT its first guesses, and found no other low minimum by pushing the atoms around this pair, leaving aside any in which it goes back. Also relaxed: Ag–B (3.68 Å), 0.36 eV higher."]}, "run_times": {"this_property": ["The learned potential PET-OMat, relaxations of a supercell with an antisite pair (64 atoms, 2 defect positions): 2.0 min on 16 vCPUs (AMD EPYC).", "r²SCAN relaxation in a fixed cell, 3 runs (64 atoms, 9 k-points): from 67 s (8 steps) to 2.1 min (15 steps) on 16 vCPUs (AMD EPYC), summing to 4.7 min.", "r²SCAN single point, 5 runs (64 atoms): from 46 s (16 k-points) to 71 s (9 k-points, spin-polarised) on 16 vCPUs (AMD EPYC), summing to 5.0 min.", "r²SCAN single point, 2 runs (8 atoms): 5 s (72 k-points) and 6 s (128 k-points) on 4 vCPUs (AMD EPYC).", "Together these used 3.1 vCPU-hours.", "Its runs, timed or not, include those on the perfect crystal."]}}